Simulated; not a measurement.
{"formula": "Cs2Tl12O7", "space_group": "P-3", "property": "electric field gradients and quadrupole couplings", "method": {"name": "r²SCAN+rVV10", "program": "dft", "known_error": "In our tests on 74 crystals, 83 quadrupole couplings of various elements lay typically 10% from the measured ones, and within 25% four times in five, though small ones can be far off."}, "notes": ["The gradients are for atoms at rest. Vzz is the tensor's principal value of largest size. A coupling is the size of eQVzz/h, for the isotope's tabulated quadrupole moment Q (Stone, IAEA, INDC(NDS)-0833, 2021). A site's number counts its element's sites in the structure's order.", "Spin–orbit coupling is left out, which can move the gradients at and beside Tl. In our tests it moved some heavy elements' by next to nothing, and Bi's in Bi₂Se₃ by over half.", "We haven't compared a gradient at Tl1 and Tl2 with measurement, so the known error doesn't cover it.", "The remaining notes are on the crystal's structure and ground state.", "The gap in r²SCAN+rVV10 is typically 20 to 30% too narrow, by our tests."], "structure": {"cell": {"a": 9.392, "c": 6.773}, "sites": [["Cs", "2d", "1/3", "2/3", 0.305], ["Tl", "6g", 0.0464, 0.232, 0.226], ["Tl", "6g", 0.1037, 0.4758, 0.7966], ["O", "1a", 0, 0, 0], ["O", "6g", 0.1292, 0.7136, -0.0012]], "relaxed_in": "r²SCAN+rVV10", "starting_structure": "a guess, made by putting other elements into another crystal's structure, and relaxing or resizing it with learned potentials"}, "values": {"sites": {"Cs": {"Vzz_1e21_V_per_m2": -7.41, "asymmetry": 0.0, "isotope": "133Cs", "quadrupole_coupling_size_MHz": 0.615, "highest_NQR_line_MHz": 0.132}, "Tl1": {"Vzz_1e21_V_per_m2": -19.4, "asymmetry": 0.37}, "Tl2": {"Vzz_1e21_V_per_m2": -15.0, "asymmetry": 0.27}, "O1": {"Vzz_1e21_V_per_m2": -0.59, "asymmetry": 0.0, "Vzz_axis": "along c", "isotope": "17O", "quadrupole_coupling_size_MHz": 0.365, "highest_NQR_line_MHz": 0.109}, "O2": {"Vzz_1e21_V_per_m2": -3.22, "asymmetry": 0.67, "Vzz_axis": "at 78° to its shortest bond (to Tl)", "isotope": "17O", "quadrupole_coupling_size_MHz": 1.99, "highest_NQR_line_MHz": 0.557}}}, "ground_state": {"method": "r²SCAN+rVV10", "program": "dft", "energy_above_hull_meV_per_atom": 0, "magnetic_order": "none"}, "notes_on_the_results": {"notes": ["By Löwdin's projections, O1's p orbital along the axis of Vzz holds 1.63 electrons, and the two across it 1.63 each on average; O2's p orbital along the axis of Vzz holds 1.68 electrons, and the two across it 1.60 each on average. These counts move charge from anions to cations, so they compare only between sites with like neighbours, and to about 0.03 electron. In our tests an imbalance of under 0.2 electron followed the gradient poorly."]}, "run_times": {"this_property": ["r²SCAN+rVV10 single point with electric field gradients (21 atoms, 96 k-points): 21 s on 16 vCPUs (Intel Xeon).", "r²SCAN+rVV10 single point (21 atoms, 96 k-points): 48 s on 16 vCPUs (Intel Xeon).", "Together these used 18 vCPU-minutes."]}}